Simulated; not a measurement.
{"material": "amorphous Hf₅₀Ti₂₂Zr₁₈Si₁₀ oxide", "family": "amorphous high-κ oxides", "design": {"base": "Hf", "second": "Zr", "second_percent": 18, "third": "Si", "third_percent": 10, "fourth": "Ti", "fourth_percent": 22, "nitrogen": 0}, "nominal_atomic_percent": {"Hf": 16.67, "O": 66.67, "Si": 3.33, "Ti": 7.33, "Zr": 6.0}, "method": "One cell of this glass, which learned potentials quenched from the melt and DFT then relaxed. One cell's values scatter about the glass's. Springs kept the hot anions from pairing. So fast a quench leaves more disorder than a real glass has, and the composition may really crystallise or unmix. VASP then calculated the cells in r²SCAN+rVV10 at one k-point, without spin. A cell counts as relaxed if no force is over 0.15 eV/Å. A learned potential proposes how the ions follow a strain or a field, and directions in which it slides are pinned. That can leave one cell's modulus a fifth too high. The moduli are Voigt's averages, an upper bound. Neighbours are counted within 1.32 times the cation's usual distance to its three nearest anions, and their means are over the cations. The mean bond length averages each kind of bond's median. The formation energy is from the elements' crystals and molecules, whose runs had their own cutoff and k-meshes, with no correction. The electrons' responses are plain r²SCAN's. The spectrum is of independent electrons on a finer mesh, with the empty bands raised by HSE06's shift. Tauc's line is fitted where α is 30,000 to 200,000 per cm, and no gap is given where it ends well below the cells' lowest transitions. The index is at 633 nm, from ε∞ in a finite field, with that spectrum's dispersion.", "check_against_measurements": {"summary": "Against measurements on dense films and bulk glasses of oxides and oxynitrides, this method's mean error, and its root-mean-square error in a change, were: density 1% low and 5% (45 cases); Young's modulus 18% low and 21% (29 cases); index 1% high and 3% (34 cases); dielectric constant κ 3% low and 37% (76 cases); Tauc gap 13% low and 23% (31 cases, and 1 with no value). Over amorphous materials of all sorts, they were 1% high and 2% for 50 bond lengths, and 1% high and 13% for 53 coordination numbers. No formation energy or thermal conductivity was compared.", "properties": {"density": {"bar": "met", "least_change_taken_as_resolved": "12%"}, "Young's modulus": {"bar": "missed, with an error in a change of 21% (23% among films), against a bar of 11% and 64% for predicting no change", "least_change_taken_as_resolved": "26%"}, "refractive index": {"bar": "missed, with an error in a change of 4.1% among films, against a bar of 3.5% and 19% for predicting no change", "least_change_taken_as_resolved": "7%"}, "dielectric constant κ": {"bar": "missed, with an error in a change of 37% (45% among films), against a bar of 15% and 90% for predicting no change", "least_change_taken_as_resolved": "57%"}, "Tauc gap": {"bar": "missed, with an error in a change of 23%, against a bar of 9% and 39% for predicting no change", "least_change_taken_as_resolved": "26%"}, "mean bond length": {"bar": "missed, with an error in a change of 2.7% among films, against a bar of 2% and 22% for predicting no change", "least_change_taken_as_resolved": "4%"}, "mean coordination number": {"bar": "missed, with an error in a change of 13% (15% among films), against a bar of 10% and 69% for predicting no change", "least_change_taken_as_resolved": "17%"}}}, "atoms_in_the_cell": {"Hf": 16, "O": 66, "Si": 4, "Ti": 7, "Zr": 6}, "density_g_per_cm3": 6.644, "youngs_modulus_gpa": 91.353, "mean_coordination": 5.848, "mean_bond_length_angstrom": 2.039, "formation_energy_ev_per_atom": -3.5, "static_dielectric_constant": 22.109, "refractive_index": 2.089, "tauc_gap_ev": 4.409, "bulk_modulus_gpa": 91.392, "shear_modulus_gpa": 34.256, "electronic_dielectric_constant": 4.211, "hse06_gap_between_levels_at_gamma_ev": 4.408, "failures": [], "structure_from_the_learned_potential": {"cubic_cell_side_angstrom": 10.781, "positions_angstrom": {"Hf": [[5.706, 4.623, 2.797], [8.735, 9.682, 4.087], [0.853, 6.178, 8.811], [7.238, 6.884, 5.592], [6.933, 3.483, 10.428], [7.65, 1.838, 7.687], [2.912, 9.875, 7.199], [2.167, 4.864, 3.14], [6.161, 9.8, 6.729], [1.237, 0.544, 10.072], [6.82, 10.103, 9.976], [0.336, 7.093, 5.794], [9.535, 9.589, 7.767], [4.862, 9.671, 3.962], [2.69, 1.308, 2.01], [8.657, 6.904, 10.204]], "O": [[2.692, 9.796, 9.429], [9.87, 0.423, 4.976], [6.075, 2.843, 1.51], [4.681, 5.044, 1.044], [4.871, 3.402, 9.696], [3.256, 8.867, 3.317], [2.347, 6.809, 7.553], [0.792, 10.589, 7.743], [6.604, 1.592, 9.468], [2.087, 5.641, 1.24], [4.394, 10.434, 5.745], [8.195, 9.02, 6.205], [5.998, 3.129, 6.695], [6.668, 8.163, 10.394], [9.817, 10.247, 2.531], [10.111, 0.086, 10.29], [0.805, 2.121, 8.91], [9.512, 1.069, 7.614], [4.869, 10.592, 0.044], [0.892, 7.818, 2.41], [9.274, 6.203, 5.627], [4.056, 5.057, 3.848], [3.012, 1.821, 10.625], [8.649, 2.851, 0.734], [3.186, 1.042, 7.74], [1.492, 3.287, 4.261], [0.322, 5.009, 7.044], [5.878, 8.384, 5.234], [6.19, 6.729, 2.171], [0.802, 1.497, 1.05], [8.051, 7.65, 3.781], [1.866, 8.994, 5.666], [0.662, 2.26, 6.243], [1.562, 0.638, 3.594], [4.384, 6.304, 9.17], [6.521, 5.254, 4.718], [4.825, 5.98, 6.574], [0.279, 7.288, 10.398], [4.556, 0.653, 2.746], [1.88, 4.697, 9.54], [2.393, 10.285, 1.028], [10.397, 8.517, 4.597], [8.811, 7.376, 1.376], [7.644, 1.726, 3.379], [7.986, 5.092, 2.578], [3.927, 8.142, 0.504], [1.66, 5.738, 4.972], [8.094, 3.517, 8.689], [6.778, 10.122, 3.305], [7.637, 10.488, 8.141], [5.3, 10.41, 8.443], [8.81, 8.722, 9.352], [5.515, 3.037, 4.18], [0.083, 5.153, 2.796], [7.101, 5.511, 10.466], [2.876, 3.278, 1.977], [10.088, 2.472, 2.932], [9.858, 5.206, 0.549], [3.267, 3.821, 6.426], [4.364, 8.392, 7.448], [9.635, 5.751, 8.882], [10.691, 7.906, 7.549], [7.44, 6.201, 7.434], [8.458, 3.103, 6.025], [7.474, 0.305, 0.884], [6.891, 0.808, 5.936]], "Si": [[3.531, 9.6, 0.066], [3.98, 6.817, 7.681], [7.791, 6.773, 2.459], [0.316, 1.41, 7.574]], "Ti": [[0.169, 1.716, 4.342], [4.935, 4.315, 5.748], [7.046, 2.42, 4.997], [9.509, 4.17, 1.951], [6.399, 1.065, 2.233], [0.447, 6.503, 1.301], [1.588, 4.067, 5.966]], "Zr": [[5.302, 6.755, 0.1], [1.34, 9.298, 3.649], [4.443, 1.409, 9.193], [3.201, 4.027, 0.012], [8.893, 4.878, 7.237], [9.58, 1.002, 1.236]]}}, "structure_relaxed_by_dft": {"cubic_cell_side_angstrom": 10.703, "positions_angstrom": {"Hf": [[5.897, 4.732, 3.146], [8.657, 9.814, 3.896], [0.76, 6.14, 8.762], [7.434, 7.082, 5.653], [6.745, 3.416, 10.378], [7.467, 1.982, 7.465], [3.067, 9.788, 7.301], [2.319, 4.902, 3.218], [6.258, 10.033, 6.304], [1.273, 0.68, 9.853], [6.605, 9.852, 9.608], [0.562, 7.444, 5.728], [9.496, 9.693, 7.904], [4.589, 9.345, 3.915], [2.676, 1.322, 1.982], [8.166, 6.853, 9.895]], "O": [[2.532, 9.667, 9.42], [9.64, 0.739, 4.763], [5.995, 2.16, 1.171], [5.066, 4.665, 1.251], [4.776, 3.453, 9.622], [2.881, 8.587, 3.39], [2.306, 6.27, 7.498], [0.759, 10.616, 7.683], [6.559, 1.561, 9.324], [2.744, 5.802, 1.436], [4.291, 10.362, 5.583], [8.228, 9.113, 5.969], [5.68, 2.88, 6.889], [6.177, 7.917, 9.943], [9.878, 9.98, 2.219], [10.024, 10.703, 9.915], [0.653, 2.266, 8.822], [9.383, 1.156, 7.444], [4.731, 10.509, 10.568], [0.67, 7.275, 2.389], [9.349, 6.275, 5.656], [4.165, 4.644, 4.159], [2.943, 1.849, 10.605], [8.627, 2.925, 0.754], [2.937, 1.094, 7.95], [1.583, 3.321, 4.274], [0.244, 4.706, 7.181], [5.758, 8.271, 5.346], [6.008, 6.821, 2.454], [0.601, 1.464, 1.004], [8.162, 7.743, 3.713], [2.033, 8.707, 6.049], [0.725, 2.249, 6.141], [1.455, 0.66, 3.463], [3.891, 6.016, 9.618], [6.453, 5.371, 5.072], [4.901, 5.709, 7.214], [0.78, 7.391, 10.305], [4.381, 0.364, 2.642], [1.453, 4.81, 10.124], [2.222, 10.167, 1.065], [10.554, 8.843, 4.465], [8.154, 7.631, 1.075], [8.022, 0.961, 2.791], [7.992, 5.305, 2.612], [3.926, 8.213, 0.794], [1.552, 5.774, 4.929], [7.876, 3.612, 8.592], [6.535, 9.841, 3.4], [7.523, 10.496, 7.889], [5.151, 10.419, 8.017], [8.446, 8.758, 9.29], [6.647, 2.993, 3.688], [0.522, 4.584, 2.196], [6.835, 5.452, 10.401], [2.937, 3.267, 2.035], [9.667, 2.913, 3.45], [9.644, 5.62, 0.639], [3.19, 3.805, 6.557], [4.083, 8.137, 7.908], [9.53, 5.733, 8.932], [10.568, 7.927, 7.562], [7.553, 6.509, 7.569], [8.416, 3.23, 5.985], [7.383, 10.584, 0.613], [7.1, 0.971, 5.54]], "Si": [[3.41, 9.522, 0.089], [3.819, 6.571, 8.051], [7.673, 6.946, 2.408], [0.255, 1.496, 7.478]], "Ti": [[0.307, 1.87, 4.29], [4.933, 4.321, 6.094], [8.088, 2.232, 4.414], [9.451, 4.268, 1.814], [6.303, 0.626, 1.984], [0.808, 6.192, 0.955], [1.567, 4.143, 6.016]], "Zr": [[5.122, 6.652, 0.432], [1.065, 9.144, 2.834], [4.438, 1.503, 9.102], [3.221, 4.111, 0.137], [8.867, 4.929, 7.189], [9.369, 0.827, 0.981]]}}, "run_times": ["melt and quench on the learned potential PET-MAD-S 1.6 (with VASP's single points, to correct its pressure), 6 runs (99 to 102 atoms): 3,058 to 5,900 s each on 4 vCPUs (Intel Xeon).", "r²SCAN+rVV10 relaxation in VASP, 6 runs (99 to 102 atoms): 454 to 7,724 s each on 16 vCPUs (AMD EPYC).", "r²SCAN response to a field in VASP, 4 runs (99 to 102 atoms): 1,240 to 2,937 s each on 16 vCPUs (AMD EPYC, Intel Xeon).", "r²SCAN+rVV10 force constants in VASP, 4 runs (99 to 102 atoms): 754 to 1,431 s each on 16 vCPUs (AMD EPYC, Intel Xeon).", "r²SCAN+rVV10 elastic constants in VASP, 6 runs (99 to 102 atoms): 1,137 to 3,306 s each on 16 vCPUs (AMD EPYC, Intel Xeon).", "HSE06 levels in VASP, 4 runs (99 to 102 atoms): 237 to 288 s each on 16 vCPUs (AMD EPYC, Intel Xeon).", "r²SCAN optical spectrum in VASP, 4 runs (99 to 102 atoms): 855 to 1,489 s each on 16 vCPUs (AMD EPYC)."]}